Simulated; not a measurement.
{"formula": "Sr3Al2Ge2", "space_group": "Immm", "property": "dilute substitutional solute", "of": {"solute": "Ag"}, "method": {"name": "r²SCAN supercell, relaxed in a fixed cell and corrected for its strain", "program": "dft", "known_error": "In pure non-magnetic metals, plain r²SCAN missed 22 measured heats of solution by 0.13 eV on average and up to 0.5, 32 changes of volume by 0.6 Å³ and up to 3.8, with transition metals' the worst, and 18 bindings with a vacancy by 0.07 eV and up to 0.2, and all three heats at saturation were 0.3 to 0.7 eV too high; no compound was checked."}, "notes": ["One atom of Ag took the place of one of Al or Ge or Sr in a supercell of 56 atoms that repeats every 9.7 Å, and the atoms were relaxed in the fixed cell. Each of four unlike sites was calculated.", "An element's sites are numbered in the order in which the structure lists them."], "structure": {"cell": {"a": 4.234, "b": 4.87, "c": 19.234}, "sites": [["Sr", "2a", 0, 0, 0], ["Sr", "4j", 0.5, 0, 0.1844], ["Al", "4i", 0, 0, 0.4336], ["Ge", "4j", 0.5, 0, 0.3595]], "relaxed_in": "r²SCAN", "starting_structure": "a calculated one from the Materials Project"}, "values": {"replaces": "Al", "heat_of_solution_from_its_element_eV": -0.09, "chemical_potential_of_the_replaced_atom_for_that_heat_from_its_element_eV": -0.41, "heat_of_solution_at_saturation_eV": 0.09, "change_of_volume_Å3_per_solute_atom": 4.8}, "ground_state": {"method": "r²SCAN", "program": "dft", "energy_above_hull_meV_per_atom": 0, "magnetic_order": "none"}, "notes_on_the_results": {"notes": ["Its heat of solution on Al is −0.09 eV, counted from fcc Ag (space group Fm-3m), so dissolving it gives off heat. That is for the growth of the host that favours the solute most, with a chemical potential, counted from the element at 0 K, of −0.41 eV for Al, in equilibrium with solid Sr₂Ge from the Materials Project and solid SrGe from the Materials Project. The heat would be 0.39 eV on Ge, 0.88 eV on Sr2 and 1.47 eV on Sr1, in the growth that favours each. So those differences needn't be site preferences. The Ag prefers the site of Al to that of Ge by 0.91 eV where the host is grown poorest in Al, the site of Al to that of Ge by 0.37 eV where it is poorest in Ge, and the site of Al to that of Sr2 by 0.79 eV where it is poorest in Sr. At saturation the heat on Al is 0.09 eV, with chemical potentials, counted from the elements at 0 K, of −0.18 eV for Ag and −0.41 eV for Al, in equilibrium with solid SrAg₂ from the Materials Project and solid SrGe from the Materials Project. The higher the heat at saturation, the less dissolves.", "With the Ag on Al, relaxing moves the nearest atoms: 2 Ge by 0.10 Å outwards; 1 Al by 0.01 Å outwards. The Ag ends 0.05 Å off the site, and as nearest neighbours has 1 Al at 2.52 Å and 2 Ge at 2.67 Å. By the cell's stress and the host's bulk modulus, each atom of Ag would swell the crystal by 4.8 Å³, or 17% of a mean atom's volume. The Ag has next to no moment.", "On Ge the Ag would change the volume by +11.3 Å³, and has 2 Al at 2.55 Å. On Sr2 it would change the volume by −6.4 Å³, ends 1.19 Å off the site, and has 2 Al at 2.71 Å, 2 Ge at 2.81 Å and 1 Sr at 3.12 Å. On Sr1 it would change the volume by −4.5 Å³, ends 1.34 Å off the site, and has 4 Al at 2.79 Å and 1 Sr at 3.02 Å.", "No site between the atoms was calculated. Each cell was relaxed again after the Ag had been pushed 0.3 Å off its place, so that no symmetry could hold it. That lowered the cell's energy by 0.13 eV for the lone Ag on Sr2 and 0.59 eV for the lone Ag on Sr1, and the results above are for those forms. A lower form may still have been missed. Zero-point motion and the entropy of vibrations are left out."]}, "run_times": {"this_property": ["Choice of a supercell: 3 s on 16 vCPUs (AMD EPYC).", "r²SCAN single point, 15 runs: from 26 s (7 atoms, 864 k-points) to 6.0 min (56 atoms, 108 k-points, spin-polarised) on 16 vCPUs (AMD EPYC), summing to 32 min.", "r²SCAN relaxation in a fixed cell, 15 runs (56 atoms, 16 k-points): from 26 s (5 steps) to 4.1 min (spin-polarised, 5 steps) on 16 vCPUs (AMD EPYC), summing to 18 min.", "Together these used 13 vCPU-hours.", "Its runs, timed or not, include those on the perfect crystal, but not any shared ones behind its elements' energies and its competing phases."]}}